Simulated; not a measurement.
{"formula": "CsRbK2OBr2", "space_group": "I4mm", "property": "Bader charges", "method": {"name": "r²SCAN+rVV10, with Bader's analysis of the density", "program": "our DFT code", "known_error": "In our tests on over 100 crystals, our DFT code's and VASP's mean charges of an element differed by 0.01 e in the median, and by about 0.3 e at most, in perchlorates, where our DFT code's match a calculation with all the electrons."}, "notes": ["A Bader charge is not an oxidation state: in a salt it's usually smaller, and in an alloy it also counts how the atoms share the space.", "Our own script averages the atoms' charges, and gives any maximum of the density on a bond between two like atoms of a non-metal or metalloid to those atoms.", "The remaining notes are on the crystal's structure and ground state.", "The gap in r²SCAN+rVV10 is typically 20 to 30% too narrow, by our tests."], "structure": {"cell": {"a": 5.19, "c": 17.377}, "sites": [["Cs", "2a", 0, 0, 0], ["Rb", "2a", 0, 0, 0.3116], ["K", "4b", 0, 0.5, 0.1569], ["O", "2a", 0, 0, 0.1582], ["Br", "2a", 0, 0, 0.5208], ["Br", "2a", 0, 0, 0.7882]], "relaxed_in": "r²SCAN+rVV10", "starting_structure": "a calculated one from the Open Quantum Materials Database"}, "values": {"mean_charges_e": {"Cs": 0.78, "Rb": 0.81, "K": 0.8, "O": -1.5, "Br": -0.84}, "mean_basin_volumes_Å3": {"Cs": 39.5, "Rb": 31.1, "K": 20.8, "O": 19.6, "Br": 47.0}}, "ground_state": {"method": "r²SCAN+rVV10", "program": "our DFT code", "energy_above_hull_meV_per_atom": 4, "magnetic_order": "none"}, "notes_on_the_results": {"notes": ["The basins leave out 4% of the cell, where the density is under 0.001 electrons per bohr³."]}, "run_times": {"this_property": ["Our DFT code, r²SCAN+rVV10 single point with Bader charges (7 atoms, 147 k-points): 22 s on 4 vCPUs (Intel Xeon)."]}}